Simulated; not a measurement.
{"formula": "HgCdS2", "space_group": "Pna2_1", "property": "point defect", "of": {"defect": "S on Hg's site"}, "method": {"name": "DD-RSH-CAM supercell at one k-point, with the atoms held where r²SCAN+rVV10 left them after a search in PBEsol, and corrected for its size", "program": "VASP 6.6.1, with our DFT code for the band gap and the permittivities, and pydefect 0.10.1 for the correction"}, "notes": ["Charges from +4 to −2 were calculated, in a supercell of 48 atoms whose images lie 9.9 Å apart. There, at one mean-value k-point, away from Γ, VASP relaxed 27 defect structures with PBEsol, and then, with r²SCAN+rVV10, the best at each charge that the defect held. A relaxation stops, often at its first step in the second functional, once it is predicted to gain under 4 meV more in the first or 8 meV in the second, and that gain is counted. One that runs out of steps may have up to 50 meV left. The size correction (after Kumagai and Oba) uses a static permittivity of 12.5 to 13.8 by axis.", "Only the nearest neighbours are listed, so longer bonds may be left out.", "The remaining notes are on the crystal's structure and ground state.", "Without spin–orbit coupling, a narrow gap in r²SCAN+rVV10 of a compound of Sb, Te, Hg or Tl can be too wide as well as too narrow."], "caution": "Some of these results are doubtful; see the notes after them.", "values": {"host_band_gap_eV": 1.69, "stable_charges": [2, 1, 0], "transition_levels": [{"charges": "+2/+1", "above_valence_band_eV": 0.6, "below_conduction_band_eV": 1.09}, {"charges": "+1/0", "above_valence_band_eV": 0.84, "below_conduction_band_eV": 0.85}]}, "structure": {"cell": {"a": 7.2, "b": 8.304, "c": 6.777}, "sites": [["Hg", "4a", 0.0834, 0.1245, 0], ["Cd", "4a", 0.0838, 0.6245, 0.0002], ["S", "4a", 0.0821, 0.6237, 0.6261], ["S", "4a", 0.0844, 0.1269, 0.6224]], "relaxed_in": "r²SCAN+rVV10", "starting_structure": "a calculated one from the Alexandria database"}, "ground_state": {"method": "r²SCAN+rVV10", "program": "our DFT code", "energy_above_hull_meV_per_atom": 25, "magnetic_order": "none"}, "notes_on_the_results": {"notes": ["VASP then ran DD-RSH-CAM on five of the defect's structures and on the perfect cell, with the atoms held. Those are the states that were stable in r²SCAN or might become so, and the hybrid hasn't tested any other charge. The valence-band top is the perfect cell's highest level, moved by r²SCAN's step from its k-point to the true top, and the gap of 1.7 eV is DD-RSH-CAM's by our DFT code. These values leave out spin–orbit coupling, which narrows the ground state's gap by 0.03 eV. DD-RSH-CAM's share of exact exchange falls from 100% at short range to 14% at long range, which is the inverse of the crystal's electronic permittivity, and is half way between at 0.4 Å.", "As the Fermi level rises through the gap, the defect's charge goes from +2 to +1, then 0. (+2/+1) lies 0.60 eV above the valence-band top and 1.09 eV below the conduction-band bottom. (+1/0) lies 0.84 eV above the valence-band top and 0.85 eV below the conduction-band bottom. No negative state was found to be stable in the gap (though the crossing (0/−2) lies only 0.06 eV inside the conduction band).", "Counting from the valence-band top, the study from r²SCAN+rVV10's energies, in HSE06's gap of 1.3 eV, has (+2/+1) at 0.29 eV; (+1/0) at 0.57 eV; (0/−2) at 1.30 eV. That puts (+2/+1) 1.03 eV, (+1/0) 0.76 eV and (0/−2) 0.02 eV below HSE06's conduction-band bottom.", "At a charge of +2, it has 3 S at 2.04 to 2.35 Å, where Hg had 4 S at 2.55 Å (of which 1 S is now 2.89 Å away), and lies 0.3 Å off the site. At a charge of +1, with one unpaired electron and 44% of the atoms' spin on one S, it has 2 S at 2.07 Å, where Hg had 4 S at 2.55 Å (of which 2 S are now 2.86 to 2.97 Å away), and lies 0.6 Å off the site. At a charge of 0, it has 2 S at 2.14 Å, where Hg had 4 S at 2.55 Å (of which 2 S are now 2.87 to 3.24 Å away), and lies 0.9 Å off the site.", "At a charge of +2, DD-RSH-CAM leaves a force of 0.8 eV/Å, net of any in the perfect cell, on an atom, so that state might gain up to some tenths of an eV by relaxing."], "on_the_method": {"known_error": "This sort of defect wasn't checked systematically, but donors' levels deeper than 0.1 eV were 0.4 eV from measured ones on average, and anion vacancies' 0.2 eV."}}, "run_times": {"this_property": ["Our DFT code, r²SCAN DFPT permittivity and Born charges with their ground state (16 atoms, 96 k-points, further k-points of its own for the field's response): 2.8 min on 16 vCPUs (AMD EPYC).", "Our DFT code, RPA@r²SCAN dielectric matrix at one q-point with its ground state (16 atoms, 2 k-points, 1,690 empty bands, 150 eV screening cutoff): 1.8 min on 16 vCPUs (Intel Xeon).", "Our DFT code, DD-RSH-CAM single point (16 atoms, 54 k-points): 2.3 min on 32 vCPUs (Intel Xeon).", "Our DFT code, r²SCAN single point, 2 runs (16 atoms): 27 s (36 k-points) and 38 s (96 k-points) on 4 vCPUs (AMD EPYC).", "Our DFT code, r²SCAN single point with band energies (16 atoms, 72 k-points, bands at 93 k-points): 34 s on 16 vCPUs (AMD EPYC).", "Our DFT code, r²SCAN single point with band energies (16 atoms, 72 k-points, bands at 4 k-points): 43 s on 4 vCPUs (AMD EPYC).", "Our DFT code, HSE06 single point (16 atoms, 54 k-points): 2.0 min on 32 vCPUs (AMD EPYC).", "Our DFT code, r²SCAN single point with band energies (16 atoms, 54 k-points, bands at 4 k-points): 18 s on 4 vCPUs (AMD EPYC).", "Our DFT code, r²SCAN DFPT Γ-point phonons, permittivity and Born charges with their ground state (16 atoms, 96 k-points, further k-points of its own for the field's response): 5.4 min on 16 vCPUs (AMD EPYC).", "pydefect, finite-size charge corrections, 29 runs: 2 to 3 s each on 4 vCPUs (AMD EPYC), summing to 74 s.", "Its runs, timed or not, include those on the perfect crystal, and the semilocal search for the defect's structures."]}}